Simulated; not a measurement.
{"formula": "NiCu4Zn3", "space_group": "C2/m", "property": "plasma frequency and Fermi velocity", "method": {"name": "r²SCAN", "program": "The DFT code and BoltzTraP2 26.3.1", "known_error": "In our tests on 28 metals, its plasma frequencies missed the measured ones by 13% in the median and were mostly too high, most of all in the magnets Fe and FeSn, at 1.7 and 2.6 times the measured."}, "notes": ["BoltzTraP2 interpolated the bands from 1594 irreducible k-points. The sums over the Fermi surface are at 300 K, without spin–orbit coupling. The plasma frequency is Drude's, unscreened. All electrons are taken to have one mean free path λ, which isn't calculated. Correlations that make electrons heavier are left out."], "structure": {"cell": {"a": 17.27, "b": 2.603, "c": 4.414, "beta": 104.74}, "sites": [["Ni", "2a", 0, 0, 0], ["Cu", "4i", 0.1234, 0, 0.4623], ["Cu", "4i", 0.3774, 0, 0.0305], ["Zn", "2d", 0, 0.5, 0.5], ["Zn", "4i", 0.2508, 0, 0.2499]], "relaxed_in": "r²SCAN", "starting_structure": "a calculated one from the Alexandria database"}, "values": {"plasma_frequency_eV": 6.59, "rms_fermi_velocity_1e5_m_per_s": 8.14, "resistivity_times_mean_free_path_1e-16_ohm_m2": 9.63, "lowest_plasma_frequency_eV": 6.35, "highest_plasma_frequency_eV": 6.76, "resistivity_times_mean_free_path_along_best_axis_1e-16_ohm_m2": 9.28, "resistivity_times_mean_free_path_along_worst_axis_1e-16_ohm_m2": 10.3}, "ground_state": {"method": "r²SCAN", "program": "dft", "energy_above_hull_meV_per_atom": 58, "magnetic_order": "none"}, "notes_on_the_results": {"notes": ["The plasma frequency is 6.76 eV at 3° from a, 6.66 at 3° from the normal to the ab plane and 6.35 along b, with a root mean square of 6.59. On their own k-mesh, these sums have 0.30 states per eV and atom at the Fermi level.", "The resistivity times λ is 9.28 × 10⁻¹⁶ Ω m² at 7° from a, 9.41 at 7° from the normal to the ab plane and 10.3 along b, with a harmonic mean of 9.63.", "The remaining notes are on the crystal's structure and ground state.", "Another structure of this formula, one from Alexandria in space group Immm, lies 54 meV per atom below the crystal."]}, "run_times": {"this_property": ["r²SCAN single point with band energies, 6 runs (8 atoms, 512 k-points): from 10 s (bands at 211 k-points) to 15 s (bands at 320 k-points) on 16 vCPUs (AMD EPYC), summing to 70 s.", "BoltzTraP2, band interpolation and Boltzmann transport, 3 runs (8 atoms, 5 bands): from 11 s (211 irreducible k-points) to 17 s (1,594 irreducible k-points) on 4 vCPUs (Intel Xeon), summing to 40 s.", "Together these used 21 vCPU-minutes."]}}